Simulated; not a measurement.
{"formula": "Na5Al3F14", "space_group": "P4/mnc", "property": "refractive index and optical absorption", "method": {"name": "r²SCAN by independent particles, moved to HSE06's gap, without excitons, local fields, phonons or spin–orbit coupling", "program": "dft", "known_error": "In our tests on 54 crystals with direct gaps over 1.2 eV, it missed the refractive index measured below the gap by 3% on average, while Abbe numbers were about a quarter too high, and absorption near the edge was often only half the measured."}, "notes": ["The onsets rest on HSE06's gap, which is too narrow in such halides, and leave out excitons, which lower a real edge and so take back part of that error. In our tests on five, that gap lay from 1.5 eV under the measured edge of absorption to 0.3 above it.", "The remaining notes are on the crystal's structure and ground state.", "The gap of a halide in r²SCAN is typically 25 to 35% too narrow, by our tests."], "values": {"refractive_index_at_long_wavelengths": 1.35, "electronic_permittivity": 1.81, "refractive_index_at_589_nm": 1.35, "birefringence_at_long_wavelengths": 0.003, "birefringence_at_589_nm": 0.003, "abbe_number": 130, "onset_of_direct_absorption_at_1_per_μm_eV": 9.62, "onset_above_band_gap_eV": 0.44, "onset_of_direct_absorption_at_10_per_μm_eV": 10.16, "direct_absorption_at_589_nm_per_μm": 0, "efficiency_of_an_ideal_solar_cell_0.5_μm_thick_by_direct_absorption_percent": 0.0}, "measured": ["The measured refractive index is 1.342, for visible light polarised along c (quoted by Fleischer et al., U.S. Geological Survey Bulletin 1627, 1984).", "The measured refractive index is 1.349, for visible light polarised in the basal plane (quoted by Fleischer et al., U.S. Geological Survey Bulletin 1627, 1984).", "An index that is measured with visible or near-infrared light lies above its long-wavelength limit, and the more so the nearer the light is to the gap.", "Measured: refractive index 1.33 (chiolite).", "Measured: size of the birefringence 0.007 (chiolite, single crystal, at 589 nm)."], "structure": {"cell": {"a": 6.952, "c": 10.375}, "sites": [["Na", "2a", 0, 0, 0], ["Na", "8g", 0.2199, 0.7199, 0.25], ["Al", "2b", 0, 0, 0.5], ["Al", "4c", 0, 0.5, 0], ["F", "4e", 0, 0, 0.3272], ["F", "8h", 0.2522, 0.5735, 0], ["F", "16i", 0.0413, 0.3197, 0.1207]], "relaxed_in": "r²SCAN", "starting_structure": "a measured one from the Crystallography Open Database"}, "ground_state": {"method": "r²SCAN", "program": "dft", "energy_above_hull_meV_per_atom": 0, "magnetic_order": "none"}, "notes_on_the_results": {"notes": ["Every transition is moved up by 1.37 eV, which makes the least direct gap 9.21 eV, as in HSE06. The band gap in HSE06 is 9.18 eV, and without phonons nothing is absorbed between the two.", "The transition across r²SCAN's least direct gap, at Γ, is forbidden or nearly so: its Kane energy 2|p|²/m is under 0.01 eV. The first transition at that point whose mean Kane energy is 1 eV or more lies 0.35 eV higher.", "Direct absorption that is under 1 per μm, but can still matter in a thick piece, begins at the least direct gap of 9.21 eV.", "Some polarisation reaches 1 per μm at 9.57 eV, and at 9.75 eV all of them do, a spread of 0.19 eV. By axis, it is first reached at 9.75 eV across c and 9.57 eV along c."]}, "run_times": {"this_property": ["HSE06 single point with band energies (44 atoms, 18 k-points, bands at 4 k-points): 33 s on 16 vCPUs (AMD EPYC).", "r²SCAN single point with independent-particle optics (44 atoms, 36 k-points, 18-point k-mesh for the optics, 290 bands, k·p interpolation between the k-points): 2.8 min on 4 vCPUs (AMD EPYC).", "r²SCAN single point with independent-particle optics (44 atoms, 36 k-points, 1 k-point for the optics, 95 empty bands): 36 s on 4 vCPUs (AMD EPYC).", "Together these used 22 vCPU-minutes."]}}